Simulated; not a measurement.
{"conductor": "CoAl (CsCl type)", "space_group": "Pm-3m (221)", "shape": "a free-standing wire along [100]", "atoms_in_the_bare_cut's_repeat": "Al16Co16", "nominal_diameter_nm_at_PBEsol's_lattice": 1.27, "series": ["The wires of CoAl (CsCl type) along [100]", "Conductors' bare wires of about 1.25 nm in diameter"], "about": "The ballistic conductance counts the channels that are open along the current, with the atoms at rest. It's the most that this perfect periodic structure could pass, with ideal contacts, and isn't a resistivity: a real line conducts far less once it's longer than a mean free path, and roughness can scatter its surface's states most.", "method": "Plane-wave PAW DFT in VASP, in PBEsol, r²SCAN and RPBE, at 450 eV, with the datasets Al and Co, about 11 Å of vacuum and no dipole correction. The structure is PBEsol's, and in r²SCAN and RPBE it's scaled evenly to that method's own bulk volume, without being relaxed again. The self-consistent run, which gives the work function, has a Gaussian smearing of 0.06 eV, and k-points that span 60 Å or more. In its fixed potential we took the bands and their slopes at 69 k-points in PBEsol, on a mesh that is 3 times as fine near the Fermi level. Our own script then continued each level linearly across its cell of that mesh, found the chemical potential at 300 K, and averaged the number of open channels over the electrons' energies. The bulk's values are calculated likewise, along the same direction. The nominal diameter and cross-section are those of a cylinder that holds the conductor's atoms at the bulk's mean volume for an atom. The excess energy is at 0 K, over as much of the bulk crystal as its atoms make. 1 fΩ m² is 10⁻¹⁵ Ω m², and one quantum is 77.5 µS.", "structure_found_by": "Of the round cuts of about this diameter through the crystal, we took the one that breaks the fewest bonds for its girth and keeps near the formula, by a count of bonds and not by DFT. It keeps PBEsol's bulk lattice along its axis, in the shortest repeat. PBEsol relaxed all its atoms, both as cut and from a shaken start with no symmetry. The shaken one ended no lower, to within 9 meV, so PBEsol then relaxed the other. Longer repeats and other packings weren't searched, so it needn't be the lowest form, and a real wire might reconstruct or break up. PBEsol's relaxation has 0.1 eV of smearing, and k-points that span 40 Å or more. With those it also tried a start with parallel moments and one with mixed signs. The cell is 0.168 eV lower with moments, so it was relaxed again with them, and the other methods start from those. Each method's final run also started from larger moments, whose state is taken, with no further relaxation, if it's over 3 meV lower. Another magnetic order may be lower still.", "tests": "Our sums gave free electrons' exact conductance within 1% in one, two and three dimensions, but they can miscount at a node or a small gap, usually upwards, unless the mesh there is very fine. Several metals' bulk conductances are within about 1% of those that a second code, our DFT code, gave by another method, and CoSi's and CuAl2's within 3%. A finer mesh moved most tested bulks' by at most about 1%. In six wires, of Cu, Ru, Mo, NiAl, CoSi and NbAs, a cutoff of 600 eV, 5 Å more vacuum or denser k-points in the self-consistent run moved r²SCAN's conductance by at most 1.3%, its excess energy by 0.2% and its work function by 0.09 eV (2%). Two other settings matter more. ", "lab_check": "The conductance hasn't been checked against measurements. The work functions missed our check, on 24 clean faces of ten elements, in films of 1.5 nm or more, against Derry, Kern and Worth's recommended values (as arXiv:1902.07811 quotes them). On average r²SCAN's were 0.28 eV (5.9%) off, PBEsol's 0.20 eV (4.2%) and RPBE's 0.41 eV (8.7%), mostly too low, where our mark was 5%. Their changes between faces were 38 to 43% off, against a mark of 35%, though about 89% had the right sign.", "doubts": ["Some of these results are doubtful; see the notes after them."], "results": {"PBEsol": {"ballistic_conductance_along": {"[100]": {"in_quanta_of_2e2_over_h": 10.0, "per_area_of_the_cross_section_per_fOhm_m2": 0.61, "the_bulk's_per_fOhm_m2": 0.486, "over_the_bulk's": 1.25, "quanta_with_the_chemical_potential_shifted_by_eV": {"-0.2": 12.4, "-0.1": 10.6, "+0.1": 10.4, "+0.2": 11.9}, "percent_in_the_up_spin": 54, "conductivity_over_the_bulk's_if_all_states_had_one_lifetime": 0.848}}, "density_of_states_at_the_chemical_potential_per_eV_and_atom_of_the_conductor": 0.612, "the_bulk's_density_of_states": 0.343, "work_function_eV": 4.32, "excess_energy_eV_per_atom": 0.624, "excess_energy_per_nominal_surface_J_m2": 2.83, "moments_in_the_atoms'_spheres_muB": {"least": -0.11, "most": 1.27, "sum": 5.08}}, "r²SCAN": {"lengths_scaled_by": 0.9994, "ballistic_conductance_along": {"[100]": {"in_quanta_of_2e2_over_h": 10.2, "per_area_of_the_cross_section_per_fOhm_m2": 0.619, "the_bulk's_per_fOhm_m2": 0.416, "over_the_bulk's": 1.49, "quanta_with_the_chemical_potential_shifted_by_eV": {"-0.2": 9.11, "-0.1": 9.06, "+0.1": 11.9, "+0.2": 11.5}, "percent_in_the_up_spin": 62, "conductivity_over_the_bulk's_if_all_states_had_one_lifetime": 1.36}}, "density_of_states_at_the_chemical_potential_per_eV_and_atom_of_the_conductor": 0.362, "the_bulk's_density_of_states": 0.299, "work_function_eV": 4.17, "excess_energy_eV_per_atom": 0.574, "excess_energy_per_nominal_surface_J_m2": 2.61, "moments_in_the_atoms'_spheres_muB": {"least": -0.85, "most": 1.74, "sum": 5.08}, "another_state_of_the_spins": {"from": "larger starting moments", "the_cell's_energy_over_the_state_above_eV": -0.002, "moments_muB": {"least": -0.88, "most": 1.74, "sum": 5.3}}}, "RPBE": {"lengths_scaled_by": 1.0172, "ballistic_conductance_along": {"[100]": {"in_quanta_of_2e2_over_h": 9.83, "per_area_of_the_cross_section_per_fOhm_m2": 0.577, "the_bulk's_per_fOhm_m2": 0.467, "over_the_bulk's": 1.23, "quanta_with_the_chemical_potential_shifted_by_eV": {"-0.2": 10.9, "-0.1": 10.3, "+0.1": 10.7, "+0.2": 11.7}, "percent_in_the_up_spin": 54, "conductivity_over_the_bulk's_if_all_states_had_one_lifetime": 0.875}}, "density_of_states_at_the_chemical_potential_per_eV_and_atom_of_the_conductor": 0.625, "the_bulk's_density_of_states": 0.374, "work_function_eV": 4.13, "excess_energy_eV_per_atom": 0.519, "excess_energy_per_nominal_surface_J_m2": 2.27, "moments_in_the_atoms'_spheres_muB": {"least": -0.21, "most": 1.44, "sum": 5.58}}}, "agreement_on_the_conductance_per_area": {"[100]": {"range_across_methods_as_percent_of_their_mean": 7, "it_is": "above the bulk's in every method"}}, "inside_the_wire": {"about": "In PBEsol. The shares of the conductance along [100] weigh each state by its projections on the atoms' spheres, which favour d orbitals.", "a_bond_joins_atoms_of_the_ideal_cut_within_A": 2.93, "percent_of_the_bulk's_bonds_lost": 19, "mean_change_in_a_bond's_length_percent": -0.5, "widest_distance_across_between_nuclei_A": 11.5, "percent_of_atoms_that_lost_a_bond": 62, "percent_of_the_conductance_on_those": 75}, "structure_in_PBEsol": {"repeat_A": [[2.8232, 0.0, 0.0]], "currents'_directions": {"[100]": [1.0, 0.0, 0.0]}, "atoms_A": [["Co", 0.0, 5.65, 8.372], ["Al", 1.412, 7.057, 9.786], ["Al", 1.412, 4.243, 9.786], ["Co", 0.0, 5.65, 11.2], ["Al", 1.412, 7.06, 6.983], ["Al", 1.412, 4.24, 6.983], ["Co", 0.0, 8.447, 8.379], ["Co", 0.0, 2.853, 8.379], ["Co", 0.0, 8.447, 11.193], ["Co", 0.0, 2.853, 11.193], ["Al", 1.412, 7.06, 12.589], ["Al", 1.412, 4.24, 12.589], ["Co", 0.0, 5.65, 5.488], ["Al", 1.412, 9.798, 9.786], ["Al", 1.412, 1.502, 9.786], ["Co", 0.0, 8.512, 5.708], ["Co", 0.0, 5.65, 14.084], ["Co", 0.0, 2.788, 5.708], ["Al", 1.412, 10.005, 6.993], ["Al", 1.412, 1.295, 6.993], ["Al", 1.412, 7.236, 4.313], ["Al", 1.412, 4.064, 4.313], ["Al", 1.412, 10.005, 12.579], ["Al", 1.412, 1.295, 12.58], ["Co", 0.0, 8.512, 13.864], ["Co", 0.0, 2.788, 13.864], ["Co", 0.0, 11.291, 8.586], ["Co", 0.0, 0.009, 8.586], ["Co", 0.0, 11.291, 10.986], ["Co", 0.0, 0.009, 10.986], ["Al", 1.412, 7.236, 15.259], ["Al", 1.412, 4.064, 15.259]], "their_moments_muB": [0.12, 0.0, 0.0, 0.12, 0.0, 0.0, 0.09, 0.09, 0.09, 0.09, 0.0, 0.0, -0.01, -0.02, -0.02, -0.11, -0.01, -0.11, -0.02, -0.02, 0.0, 0.0, -0.02, -0.02, -0.11, -0.11, 1.27, 1.27, 1.27, 1.27, 0.0, 0.0]}, "notes_on_the_results": {"doubts": ["In r²SCAN two starts ended in different states of the spins. "]}, "run_times": ["PBEsol relaxation of a bulk crystal, in VASP (2 atoms): 5 s on 16 vCPUs (AMD EPYC).", "PBEsol bands of a bulk crystal, in VASP (2 atoms): 82 s on 16 vCPUs (AMD EPYC).", "r²SCAN relaxation of a bulk crystal, in VASP, 2 runs (2 atoms): 16 to 30 s each on 16 vCPUs (AMD EPYC).", "r²SCAN bands of a bulk crystal, in VASP (2 atoms): 194 s on 16 vCPUs (AMD EPYC).", "RPBE relaxation of a bulk crystal, in VASP, 2 runs (2 atoms): 6 to 12 s each on 16 vCPUs (AMD EPYC).", "RPBE bands of a bulk crystal, in VASP (2 atoms): 70 s on 16 vCPUs (AMD EPYC).", "PBEsol relaxation of a wire, in VASP, 4 runs (32 atoms): 338 to 1,526 s each on 32 vCPUs (AMD EPYC, Intel Xeon).", "PBEsol single point of a wire, in VASP, 3 runs (32 atoms): 404 to 448 s each on 32 vCPUs (AMD EPYC, Intel Xeon).", "PBEsol bands of a wire, in VASP (32 atoms): 2,199 s on 32 vCPUs (Intel Xeon).", "PBEsol single point of a bulk crystal, in VASP (2 atoms): 11 s on 16 vCPUs (Intel Xeon).", "r²SCAN bands of a wire, in VASP (32 atoms): 4,080 s on 32 vCPUs (Intel Xeon).", "r²SCAN single point of a wire, in VASP (32 atoms): 866 s on 32 vCPUs (AMD EPYC).", "r²SCAN single point of a bulk crystal, in VASP (2 atoms): 35 s on 16 vCPUs (AMD EPYC).", "RPBE bands of a wire, in VASP (32 atoms): 2,400 s on 32 vCPUs (Intel Xeon).", "RPBE single point of a wire, in VASP (32 atoms): 382 s on 32 vCPUs (Intel Xeon).", "RPBE single point of a bulk crystal, in VASP (2 atoms): 20 s on 16 vCPUs (AMD EPYC)."]}